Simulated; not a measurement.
{"formula": "YMgSi", "space_group": "P-62m", "property": "orbital make-up of the electronic states", "method": {"name": "r²SCAN, with Löwdin's projections of the states", "program": "our DFT code", "known_error": "In our tests on 61 crystals, our DFT code and VASP agreed within 0.05 eV on a centre and 1 point on a share nine times in ten, but another choice of orbitals often changes a share by 10 to 60% of itself, and typically moves a centre by 0.1 eV, or by 0.3 for an early metal's d and 0.7 for a metal's p."}, "notes": ["Our DFT code projects the states on free atoms' orbitals, made orthogonal by Löwdin's method, and our own script averages over energy, so counts and shares are approximate.", "A shell's centre is the mean energy of the middle 80% of its filled states, over all its element's atoms, and its marks are the means around their 10% and 90% points. Its count includes its share of the bonds, so a formally empty shell has one too.", "Energies are from the Fermi level, and states are counted down to −17 eV. A shell may have gaps between its marks, so its centre is a mean and needn't be a level. Weight in a distant band can pull a mark far out, and the centre too.", "Densities of states are of both spins, and are converged to about 5%, except beside narrow peaks and in dips. Those at the Fermi level are averaged over about 0.1 eV, so beside a steep edge they take in its tail.", "The rest of the states lies in shells that aren't named, such as most elements' outer s, or in no orbital, as between the atoms. Most metals' empty p shells aren't projected on, so their neighbours' counts and shares take in part of that weight.", "The d shell of Y is wide enough to take in part of the neighbours' states, so its weight in the filled states and at the Fermi level can be too high.", "The remaining notes are on the crystal's structure and ground state.", "r²SCAN can give a metal moments that are too large, or that the real one lacks, and can choose the wrong order."], "structure": {"cell": {"a": 7.309, "c": 4.201}, "sites": [["Y", "3f", 0.4033, 0, 0], ["Mg", "3g", 0.7491, 0, 0.5], ["Si", "1a", 0, 0, 0], ["Si", "2d", "1/3", "2/3", 0.5]], "relaxed_in": "r²SCAN", "starting_structure": "a calculated one from the Alexandria database"}, "values": {"filled_shells": {"Y 4d": {"electrons_per_atom": 2.3, "centre_eV": -2.23, "lower_mark_eV": -6.3, "upper_mark_eV": -0.3}, "Si 3p": {"electrons_per_atom": 3.6, "centre_eV": -2.68, "lower_mark_eV": -4.5, "upper_mark_eV": -1.5}}, "states_at_the_fermi_level_per_eV_per_atom": 0.39, "mean_states_per_eV_per_atom_in_ranges_from_the_fermi_level": {"−1.5 to 0 eV": 0.3, "−0.3 to 0 eV": 0.35, "0 to 0.3 eV": 0.5, "0 to 1.5 eV": 0.56}, "shares_at_the_fermi_level_percent": {"Y 4d": 66, "Si 3p": 12, "the rest": 22}, "states_at_the_fermi_level_per_eV_per_atom_of_its_element": {"Y 4d": 0.78, "Si 3p": 0.14}}, "ground_state": {"method": "r²SCAN", "program": "our DFT code", "energy_above_hull_meV_per_atom": 93, "magnetic_order": "ferromagnetic"}, "notes_on_the_results": {"notes": ["Within 1.5 eV of the Fermi level the density of states, per eV and atom and averaged over about 0.1 eV, is highest (0.72) at +0.40 eV. Within 1.5 eV of the Fermi level it is lowest (0.11) at −1.05 eV."]}, "run_times": {"this_property": ["Our DFT code, r²SCAN single point with density of states, 2 runs (9 atoms, 324 k-points, 1,936-point k-mesh for the density of states, spin-polarised): 48 to 70 s each on 16 vCPUs (Intel Xeon)."]}}